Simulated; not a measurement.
{"formula": "Sr3Mg7Pt4", "space_group": "C2/m", "property": "Bader charges", "method": {"name": "r²SCAN, with Bader's analysis of the density", "program": "our DFT code", "known_error": "In our tests on over 100 crystals, our DFT code's and VASP's mean charges of an element differed by 0.01 e in the median, and by about 0.3 e at most, in perchlorates, where our DFT code's match a calculation with all the electrons."}, "notes": ["Sites are numbered by element in the order of the structure's list, and are given only where an element's atoms differ by 0.05 e or more.", "A Bader charge is not an oxidation state: in a salt it's usually smaller, and in an alloy it also counts how the atoms share the space.", "Our own script averages the atoms' charges, and gives any maximum of the density on a bond between two like atoms of a non-metal or metalloid to those atoms.", "Electrons between the atoms, as in an electride, count as an atom's unless the density has a maximum there.", "The values leave out spin–orbit coupling."], "values": {"mean_charges_e": {"Sr": 1.31, "Mg": 1.28, "Pt": -3.23}, "charges_of_unlike_sites_e": {"Sr1": 1.4, "Sr2": 1.27, "Mg1": 0.93, "Mg2": 1.31, "Mg3": 1.42, "Mg4": 1.29, "Pt1": -3.39, "Pt2": -3.06}, "mean_basin_volumes_Å3": {"Sr": 19.6, "Mg": 9.9, "Pt": 47.9}}, "structure": {"cell": {"a": 16.804, "b": 4.397, "c": 10.589, "beta": 125.22}, "sites": [["Sr", "2a", 0, 0, 0], ["Sr", "4i", 0.3059, 0, 0.2923], ["Mg", "2c", 0, 0, 0.5], ["Mg", "4i", 0.1698, 0, 0.4257], ["Mg", "4i", 0.3156, 0, 0.9822], ["Mg", "4i", 0.4897, 0, 0.716], ["Pt", "4i", 0.1077, 0, 0.8175], ["Pt", "4i", 0.3345, 0, 0.7265]], "relaxed_in": "r²SCAN", "starting_structure": "a calculated one from the Alexandria database"}, "ground_state": {"method": "r²SCAN", "program": "our DFT code", "energy_above_hull_meV_per_atom": 34, "magnetic_order": "none"}, "run_times": {"this_property": ["Our DFT code, r²SCAN single point with Bader charges (14 atoms, 288 k-points): 19 s on 16 vCPUs (AMD EPYC)."]}}